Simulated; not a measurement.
{"formula": "Sc2AuGa2", "space_group": "P4/mbm", "property": "Bader charges", "method": {"name": "r²SCAN, with Bader's analysis of the density", "program": "our DFT code", "known_error": "In our tests on over 100 crystals, our DFT code's and VASP's mean charges of an element differed by 0.01 e in the median, and by about 0.3 e at most, in perchlorates, where our DFT code's match a calculation with all the electrons."}, "notes": ["A Bader charge is not an oxidation state: in a salt it's usually smaller, and in an alloy it also counts how the atoms share the space.", "Our own script averages the atoms' charges, and gives any maximum of the density on a bond between two like atoms of a non-metal or metalloid to those atoms.", "Electrons between the atoms, as in an electride, count as an atom's unless the density has a maximum there.", "The values leave out spin–orbit coupling."], "values": {"mean_charges_e": {"Sc": 1.52, "Au": -1.45, "Ga": -0.79}, "mean_basin_volumes_Å3": {"Sc": 12.0, "Au": 27.9, "Ga": 20.2}}, "structure": {"cell": {"a": 6.65, "c": 4.182}, "sites": [["Sc", "4g", 0.169, 0.669, 0], ["Au", "2b", 0, 0, 0.5], ["Ga", "4h", 0.3672, 0.8672, 0.5]], "relaxed_in": "r²SCAN", "starting_structure": "a calculated one from the Open Quantum Materials Database"}, "ground_state": {"method": "r²SCAN", "program": "our DFT code", "energy_above_hull_meV_per_atom": 2, "magnetic_order": "none"}, "run_times": {"this_property": ["Our DFT code, r²SCAN single point with Bader charges (10 atoms, 504 k-points): 31 s on 4 vCPUs (AMD EPYC)."]}}